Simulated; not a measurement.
{"formula": "ScTi4Fe5", "space_group": "P4/mmm", "property": "electric field gradients and quadrupole couplings", "method": {"name": "r²SCAN", "program": "dft", "known_error": "In our tests on 74 crystals, 83 quadrupole couplings of various elements lay typically 10% from the measured ones, and within 25% four times in five, though small ones can be far off."}, "notes": ["The gradients are for atoms at rest. Vzz is the tensor's principal value of largest size. A coupling is the size of eQVzz/h, for the isotope's tabulated quadrupole moment Q (Stone, IAEA, INDC(NDS)-0833, 2021). A site's number counts its element's sites in the structure's order.", "The remaining notes are on the crystal's structure and ground state.", "r²SCAN puts the magnetic metals Cr, Fe and Co too low in energy beside many of their compounds, so one that has been made can seem unstable, most of all where that element is among its competing phases."], "values": {"sites": {"Sc": {"Vzz_1e21_V_per_m2": -1.64, "asymmetry": 0.0, "Vzz_axis": "along c", "isotope": "45Sc", "quadrupole_coupling_size_MHz": 8.72, "highest_NQR_line_MHz": 1.87}, "Ti1": {"Vzz_1e21_V_per_m2": 0.31, "asymmetry": 0.0, "isotope": "49Ti", "quadrupole_coupling_size_MHz": 1.83, "highest_NQR_line_MHz": 0.391}, "Ti2": {"Vzz_1e21_V_per_m2": 0.26, "asymmetry": 0.0, "isotope": "49Ti", "quadrupole_coupling_size_MHz": 1.58, "highest_NQR_line_MHz": 0.339}, "Fe1": {"Vzz_1e21_V_per_m2": -0.93, "asymmetry": 0.0}, "Fe2": {"Vzz_1e21_V_per_m2": 1.75, "asymmetry": 0.0}, "Fe3": {"Vzz_1e21_V_per_m2": -0.97, "asymmetry": 0.0}}}, "structure": {"cell": {"a": 2.961, "c": 14.916}, "sites": [["Sc", "1a", 0, 0, 0], ["Ti", "2g", 0, 0, 0.2033], ["Ti", "2g", 0, 0, 0.4013], ["Fe", "1d", 0.5, 0.5, 0.5], ["Fe", "2h", 0.5, 0.5, 0.1134], ["Fe", "2h", 0.5, 0.5, 0.3059]], "relaxed_in": "r²SCAN", "starting_structure": "a calculated one from the Alexandria database"}, "ground_state": {"method": "r²SCAN", "program": "dft", "energy_above_hull_meV_per_atom": 59, "magnetic_order": "none"}, "notes_on_the_results": {"notes": ["At Ti1, Ti2, Fe1, Fe2 and Fe3, a coarser mesh of k-points may change the gradient by up to a quarter, or by 0.04 × 10²¹ V/m² where it is small."]}, "run_times": {"this_property": ["r²SCAN single point with electric field gradients (10 atoms, 3,136 k-points): 30 s on 16 vCPUs (AMD EPYC).", "r²SCAN single point with electric field gradients (10 atoms, 1,350 k-points): 41 s on 4 vCPUs (AMD EPYC).", "Together these used 11 vCPU-minutes."]}}